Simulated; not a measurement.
{"series": "A free film of zinc blende (F-43m) ZnO with (110) faces, 10 layers of cations thick, in a 2×2 cell, at its crystal's own lattice, with n × (H2O taken up) on each face of the cell", "what_changes": "the number n", "about": "These values are gathered from the members' own records, and the series may have further members that aren't given here. A pair of members is compared in the methods that have both. The methods disagree on it if two put it in opposite orders, each by more than any stated margin, and it's otherwise too close to tell if one is within that margin. Signs are counted likewise. A percentage is null where the mean size is within the margin. Agreement between methods doesn't show that they're right.", "quantities": [{"quantity": "the mean surface energy of its two faces, against free H2O at 0 K, in J/m²", "methods_and_checks": ["Single points, in VASP unless another code is named, on r²SCAN+rVV10 structures that the learned potential PET-MAD searched, at 0 K with static nuclei. One-shot HSE06 is HSE06's energy and levels on r²SCAN+rVV10's orbitals, without self-consistency. r²SCAN+rVV10's adsorption energies of water, with no vibrations, against 10 heats measured on oxides' powders: 39% off on average (our mark is 25%), and 10 are too large in size; the changes between them are 59% off (mark 50%), and 26 of 33 go the right way. This missed our marks. r²SCAN+rVV10's adsorption energies of water and ammonia, with no vibrations, against 6 from thermal desorption off single faces of TiO2 and MgO: 24% off on average (our mark is 25%), and 5 are too large in size; the changes between them are 40% off (mark 50%), and 6 of 6 go the right way. This met our marks. r²SCAN+rVV10's surface energies with water, against 7 measured on powders: 62% off on average (our mark is 25%), and 0 are too large in size; the changes between them are 92% off (mark 50%), and 13 of 17 go the right way. This missed our marks. A search with twice the effort, from another seed, found a lower form, by over 0.02 J/m², in 3 of 34 films with an ending or moved ions that keep their phase. The largest gain was 0.09 J/m², or 8% of their mean surface energy. The records give the forms so found, but a film with no such start may have missed as much."], "members": [{"member": "n = 3", "r²SCAN+rVV10": 0.157, "r²SCAN": 0.08, "PBEsol": 0.049, "LDA": -0.065, "one-shot HSE06": 0.074}, {"member": "n = 6", "r²SCAN+rVV10": -0.703, "r²SCAN": -0.677, "PBEsol": -0.694, "LDA": -1.096, "one-shot HSE06": -0.545}], "agreement": {"margin": 0.02, "all methods": {"on_each_member's_sign": {"agree": 1, "disagree": 1}, "on_each_pair's_order": {"agree": 1, "disagree": 0}}, "r²SCAN against r²SCAN+rVV10": {"on_each_member's_sign": {"agree": 2, "disagree": 0}, "on_each_pair's_order": {"agree": 1, "disagree": 0}, "mean_difference": -0.0255, "mean_absolute_difference_as_percent_of_the_mean_size": 12.0, "mean_absolute_difference_in_changes_between_members_as_percent_of_their_mean_size": 12.0}, "PBEsol against r²SCAN+rVV10": {"on_each_member's_sign": {"agree": 2, "disagree": 0}, "on_each_pair's_order": {"agree": 1, "disagree": 0}, "mean_difference": -0.0495, "mean_absolute_difference_as_percent_of_the_mean_size": 13.6, "mean_absolute_difference_in_changes_between_members_as_percent_of_their_mean_size": 13.6}, "LDA against r²SCAN+rVV10": {"on_each_member's_sign": {"agree": 1, "disagree": 1}, "on_each_pair's_order": {"agree": 1, "disagree": 0}, "mean_difference": -0.308, "mean_absolute_difference_as_percent_of_the_mean_size": 71.5, "mean_absolute_difference_in_changes_between_members_as_percent_of_their_mean_size": 19.9}, "one-shot HSE06 against r²SCAN+rVV10": {"on_each_member's_sign": {"agree": 2, "disagree": 0}, "on_each_pair's_order": {"agree": 1, "disagree": 0}, "mean_difference": 0.0375, "mean_absolute_difference_as_percent_of_the_mean_size": 28.0, "mean_absolute_difference_in_changes_between_members_as_percent_of_their_mean_size": 28.0}}}, {"quantity": "the film's energy over the compound's usual crystal, against free H2O at 0 K, in meV per cation", "methods_and_checks": ["Single points, in VASP unless another code is named, on r²SCAN+rVV10 structures that the learned potential PET-MAD searched, at 0 K with static nuclei. One-shot HSE06 is HSE06's energy and levels on r²SCAN+rVV10's orbitals, without self-consistency. r²SCAN+rVV10's adsorption energies of water, with no vibrations, against 10 heats measured on oxides' powders: 39% off on average (our mark is 25%), and 10 are too large in size; the changes between them are 59% off (mark 50%), and 26 of 33 go the right way. This missed our marks. r²SCAN+rVV10's adsorption energies of water and ammonia, with no vibrations, against 6 from thermal desorption off single faces of TiO2 and MgO: 24% off on average (our mark is 25%), and 5 are too large in size; the changes between them are 40% off (mark 50%), and 6 of 6 go the right way. This met our marks. r²SCAN+rVV10's surface energies with water, against 7 measured on powders: 62% off on average (our mark is 25%), and 0 are too large in size; the changes between them are 92% off (mark 50%), and 13 of 17 go the right way. This missed our marks. A search with twice the effort, from another seed, found a lower form, by over 0.02 J/m², in 3 of 34 films with an ending or moved ions that keep their phase. The largest gain was 0.09 J/m², or 8% of their mean surface energy. The records give the forms so found, but a film with no such start may have missed as much."], "members": [{"member": "n = 3", "r²SCAN+rVV10": 45.8, "r²SCAN": 32.3, "PBEsol": 22.8, "LDA": 1.4, "one-shot HSE06": 36.2}, {"member": "n = 6", "r²SCAN+rVV10": -111.2, "r²SCAN": -105.8, "PBEsol": -112.7, "LDA": -186.6, "one-shot HSE06": -76.8}], "agreement": {"margin": 3.0, "all methods": {"on_each_member's_sign": {"agree": 1, "disagree": 0, "too_close_to_tell": 1}, "on_each_pair's_order": {"agree": 1, "disagree": 0}}, "r²SCAN against r²SCAN+rVV10": {"on_each_member's_sign": {"agree": 2, "disagree": 0}, "on_each_pair's_order": {"agree": 1, "disagree": 0}, "mean_difference": -4.05, "mean_absolute_difference_as_percent_of_the_mean_size": 12.0, "mean_absolute_difference_in_changes_between_members_as_percent_of_their_mean_size": 12.0}, "PBEsol against r²SCAN+rVV10": {"on_each_member's_sign": {"agree": 2, "disagree": 0}, "on_each_pair's_order": {"agree": 1, "disagree": 0}, "mean_difference": -12.2, "mean_absolute_difference_as_percent_of_the_mean_size": 15.6, "mean_absolute_difference_in_changes_between_members_as_percent_of_their_mean_size": 13.7}, "LDA against r²SCAN+rVV10": {"on_each_member's_sign": {"agree": 1, "disagree": 0, "too_close_to_tell": 1}, "on_each_pair's_order": {"agree": 1, "disagree": 0}, "mean_difference": -59.9, "mean_absolute_difference_as_percent_of_the_mean_size": 76.3, "mean_absolute_difference_in_changes_between_members_as_percent_of_their_mean_size": 19.7}, "one-shot HSE06 against r²SCAN+rVV10": {"on_each_member's_sign": {"agree": 2, "disagree": 0}, "on_each_pair's_order": {"agree": 1, "disagree": 0}, "mean_difference": 12.4, "mean_absolute_difference_as_percent_of_the_mean_size": 28.0, "mean_absolute_difference_in_changes_between_members_as_percent_of_their_mean_size": 28.0}}}, {"quantity": "the film's gap, in eV", "methods_and_checks": ["Single points, in VASP unless another code is named, on r²SCAN+rVV10 structures that the learned potential PET-MAD searched, at 0 K with static nuclei. One-shot HSE06 is HSE06's energy and levels on r²SCAN+rVV10's orbitals, without self-consistency. The crystals' ionisation energies in HSE06, one-shot or self-consistent, against 9 from photoemission on oxides and GaN: 7% off on average (our mark is 10%), and 3 are too large in size; the changes between them are 71% off (mark 50%), and 24 of 27 go the right way. This missed our marks. A search with twice the effort, from another seed, found a lower form, by over 0.02 J/m², in 3 of 34 films with an ending or moved ions that keep their phase. The largest gain was 0.09 J/m², or 8% of their mean surface energy. The records give the forms so found, but a film with no such start may have missed as much. With hydrogen on the faces, the levels depend on which of several nearly tied arrangements is lowest. In 33 of our first 94 watered films with several forms, those within 0.1 eV of each other differed by over 0.5 eV in the vacuum's step, and by up to 1.9 eV, or 30% of an ionisation energy. One-shot gaps are wider than self-consistent ones by 10% in TiO2, 32% in CeO2, and within 5% of them in our other compounds that had both."], "members": [{"member": "n = 3", "r²SCAN+rVV10": 1.42, "one-shot HSE06": 2.76}, {"member": "n = 6", "r²SCAN+rVV10": 1.47, "one-shot HSE06": 2.82}], "agreement": {"margin": 0.05, "one-shot HSE06 against r²SCAN+rVV10": {"on_each_member's_sign": {"agree": 2, "disagree": 0}, "on_each_pair's_order": {"agree": 0, "disagree": 0, "too_close_to_tell": 1}, "mean_difference": 1.34, "mean_absolute_difference_as_percent_of_the_mean_size": 93.1, "mean_absolute_difference_in_changes_between_members_as_percent_of_their_mean_size": 20.0}}}, {"quantity": "the crystal's ionisation energy through the film's faces, as their mean, in eV", "methods_and_checks": ["Single points, in VASP unless another code is named, on r²SCAN+rVV10 structures that the learned potential PET-MAD searched, at 0 K with static nuclei. One-shot HSE06 is HSE06's energy and levels on r²SCAN+rVV10's orbitals, without self-consistency. The crystals' ionisation energies in HSE06, one-shot or self-consistent, against 9 from photoemission on oxides and GaN: 7% off on average (our mark is 10%), and 3 are too large in size; the changes between them are 71% off (mark 50%), and 24 of 27 go the right way. This missed our marks. A search with twice the effort, from another seed, found a lower form, by over 0.02 J/m², in 3 of 34 films with an ending or moved ions that keep their phase. The largest gain was 0.09 J/m², or 8% of their mean surface energy. The records give the forms so found, but a film with no such start may have missed as much. With hydrogen on the faces, the levels depend on which of several nearly tied arrangements is lowest. In 33 of our first 94 watered films with several forms, those within 0.1 eV of each other differed by over 0.5 eV in the vacuum's step, and by up to 1.9 eV, or 30% of an ionisation energy. One-shot gaps are wider than self-consistent ones by 10% in TiO2, 32% in CeO2, and within 5% of them in our other compounds that had both."], "members": [{"member": "n = 3", "r²SCAN+rVV10": 4.8, "one-shot HSE06": 5.85}, {"member": "n = 6", "r²SCAN+rVV10": 5.2, "one-shot HSE06": 6.25}], "agreement": {"margin": 0.05, "one-shot HSE06 against r²SCAN+rVV10": {"on_each_member's_sign": {"agree": 2, "disagree": 0}, "on_each_pair's_order": {"agree": 1, "disagree": 0}, "mean_difference": 1.05, "mean_absolute_difference_as_percent_of_the_mean_size": 21.0, "mean_absolute_difference_in_changes_between_members_as_percent_of_their_mean_size": 0.0}}}, {"quantity": "the energy of the change from the bare film, against free H2O at 0 K, in eV for each (H2O taken up)", "methods_and_checks": ["Single points, in VASP unless another code is named, on r²SCAN+rVV10 structures that the learned potential PET-MAD searched, at 0 K with static nuclei. One-shot HSE06 is HSE06's energy and levels on r²SCAN+rVV10's orbitals, without self-consistency. r²SCAN+rVV10's adsorption energies of water, with no vibrations, against 10 heats measured on oxides' powders: 39% off on average (our mark is 25%), and 10 are too large in size; the changes between them are 59% off (mark 50%), and 26 of 33 go the right way. This missed our marks. r²SCAN+rVV10's adsorption energies of water and ammonia, with no vibrations, against 6 from thermal desorption off single faces of TiO2 and MgO: 24% off on average (our mark is 25%), and 5 are too large in size; the changes between them are 40% off (mark 50%), and 6 of 6 go the right way. This met our marks. r²SCAN+rVV10's surface energies with water, against 7 measured on powders: 62% off on average (our mark is 25%), and 0 are too large in size; the changes between them are 92% off (mark 50%), and 13 of 17 go the right way. This missed our marks. A search with twice the effort, from another seed, found a lower form, by over 0.02 J/m², in 3 of 34 films with an ending or moved ions that keep their phase. The largest gain was 0.09 J/m², or 8% of their mean surface energy. The records give the forms so found, but a film with no such start may have missed as much."], "members": [{"member": "n = 3", "r²SCAN+rVV10": -1.438, "r²SCAN": -1.306, "PBEsol": -1.2, "LDA": -1.537, "one-shot HSE06": -1.157}, {"member": "n = 6", "r²SCAN+rVV10": -1.242, "r²SCAN": -1.113, "PBEsol": -1.052, "LDA": -1.395, "one-shot HSE06": -0.955}], "agreement": {"margin": 0.03, "all methods": {"on_each_member's_sign": {"agree": 2, "disagree": 0}, "on_each_pair's_order": {"agree": 1, "disagree": 0}}, "r²SCAN against r²SCAN+rVV10": {"on_each_member's_sign": {"agree": 2, "disagree": 0}, "on_each_pair's_order": {"agree": 1, "disagree": 0}, "mean_difference": 0.13, "mean_absolute_difference_as_percent_of_the_mean_size": 9.7, "mean_absolute_difference_in_changes_between_members_as_percent_of_their_mean_size": 1.5}, "PBEsol against r²SCAN+rVV10": {"on_each_member's_sign": {"agree": 2, "disagree": 0}, "on_each_pair's_order": {"agree": 1, "disagree": 0}, "mean_difference": 0.214, "mean_absolute_difference_as_percent_of_the_mean_size": 16.0, "mean_absolute_difference_in_changes_between_members_as_percent_of_their_mean_size": 24.5}, "LDA against r²SCAN+rVV10": {"on_each_member's_sign": {"agree": 2, "disagree": 0}, "on_each_pair's_order": {"agree": 1, "disagree": 0}, "mean_difference": -0.126, "mean_absolute_difference_as_percent_of_the_mean_size": 9.4, "mean_absolute_difference_in_changes_between_members_as_percent_of_their_mean_size": 27.6}, "one-shot HSE06 against r²SCAN+rVV10": {"on_each_member's_sign": {"agree": 2, "disagree": 0}, "on_each_pair's_order": {"agree": 1, "disagree": 0}, "mean_difference": 0.284, "mean_absolute_difference_as_percent_of_the_mean_size": 21.2, "mean_absolute_difference_in_changes_between_members_as_percent_of_their_mean_size": 3.1}}}, {"quantity": "the mean surface stress, in N/m", "methods_and_checks": ["Single points, in VASP unless another code is named, on r²SCAN+rVV10 structures that the learned potential PET-MAD searched, at 0 K with static nuclei. One-shot HSE06 is HSE06's energy and levels on r²SCAN+rVV10's orbitals, without self-consistency. It hasn't been checked against measurements. A search with twice the effort, from another seed, found a lower form, by over 0.02 J/m², in 3 of 34 films with an ending or moved ions that keep their phase. The largest gain was 0.09 J/m², or 8% of their mean surface energy. The records give the forms so found, but a film with no such start may have missed as much."], "members": [{"member": "n = 3", "r²SCAN+rVV10": 1.13}, {"member": "n = 6", "r²SCAN+rVV10": 0.61}]}]}